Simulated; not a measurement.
{"formula": "Ru5Pt4", "space_group": "I4/mmm", "property": "electric field gradients and quadrupole couplings", "method": {"name": "r²SCAN", "program": "dft", "known_error": "These runs use's own PAW data, which differ from the ground state's."}, "notes": ["The gradients are for atoms at rest. Vzz is the tensor's principal value of largest size. A coupling is the size of eQVzz/h, for the isotope's tabulated quadrupole moment Q (Stone, IAEA, INDC(NDS)-0833, 2021). A site's number counts its element's sites in the structure's order.", "Spin–orbit coupling is left out, which can move the gradients at and beside Pt. In our tests it moved some heavy elements' by next to nothing, and Bi's in Bi₂Se₃ by over half.", "We haven't compared a gradient at Pt with measurement, so the known error doesn't cover it."], "caution": "Some of these results are doubtful; see the notes after them.", "structure": {"cell": {"a": 8.178, "c": 3.839}, "sites": [["Ru", "2a", 0, 0, 0], ["Ru", "8h", 0.3392, 0.3392, 0], ["Pt", "8i", 0.3247, 0, 0]], "relaxed_in": "r²SCAN", "starting_structure": "a calculated one from the Alexandria database"}, "values": {"sites": {"Ru1": {"Vzz_1e21_V_per_m2": 2.43, "asymmetry": 0.0, "isotope": "101Ru", "quadrupole_coupling_size_MHz": 27.1, "highest_NQR_line_MHz": 8.12}, "Ru2": {"Vzz_1e21_V_per_m2": -1.8, "asymmetry": 0.76, "isotope": "101Ru", "quadrupole_coupling_size_MHz": 20.1, "highest_NQR_line_MHz": 5.52}, "Pt": {"Vzz_1e21_V_per_m2": -2.38, "asymmetry": 0.96, "Vzz_axis": "at right angles to c (towards a neighbouring Ru)"}}}, "ground_state": {"method": "r²SCAN", "program": "dft", "energy_above_hull_meV_per_atom": 14, "magnetic_order": "none"}, "notes_on_the_results": {"notes": ["At Pt, a coarser mesh of k-points changes the gradient by 8%.", "By Löwdin's projections in the DFT code, Pt's d orbitals hold 8.84 electrons, and dxy + dx²−y² − (dxz + dyz)/2 − dz² is −0.03, with z along the axis of Vzz. These counts move charge from anions to cations, so they compare only between sites with like neighbours, and to about 0.03 electron. A positive imbalance makes Vzz more positive, but uneven p orbitals, which aren't counted, often outweigh it.", "The gradient at Pt is what is left of large parts that cancel.", "At Ru1 and Ru2, a coarser mesh of k-points may change the gradient by up to a quarter, or by 0.04 × 10²¹ V/m² where it is small.", "Where the asymmetry is near 1, Vzz's sign and axis say little."]}, "run_times": {"this_property": ["r²SCAN single point with electric field gradients (9 atoms, 3,000 k-points): 2.0 min on 4 vCPUs (Intel Xeon).", "r²SCAN single point with electric field gradients on a coarser k-mesh as a check (9 atoms, 1,536 k-points): 78 s on 4 vCPUs (Intel Xeon).", "r²SCAN single point (9 atoms, 648 k-points): 24 s on 4 vCPUs (AMD EPYC).", "Together these used 15 vCPU-minutes."]}}